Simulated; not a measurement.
{"formula": "Sc2CuGa2", "space_group": "P4/mbm", "property": "plasma frequency and Fermi velocity", "method": {"name": "r²SCAN", "program": "The DFT code and BoltzTraP2 26.3.1", "known_error": "In our tests on 28 metals, its plasma frequencies missed the measured ones by 13% in the median and were mostly too high, most of all in the magnets Fe and FeSn, at 1.7 and 2.6 times the measured."}, "notes": ["BoltzTraP2 interpolated the bands from 740 irreducible k-points. The sums over the Fermi surface are at 300 K, without spin–orbit coupling. The plasma frequency is Drude's, unscreened. All electrons are taken to have one mean free path λ, which isn't calculated. Correlations that make electrons heavier are left out."], "values": {"plasma_frequency_eV": 3.51, "rms_fermi_velocity_1e5_m_per_s": 3.85, "resistivity_times_mean_free_path_1e-16_ohm_m2": 16.3, "lowest_plasma_frequency_eV": 3.37, "highest_plasma_frequency_eV": 3.79, "resistivity_times_mean_free_path_along_best_axis_1e-16_ohm_m2": 13.2, "resistivity_times_mean_free_path_along_worst_axis_1e-16_ohm_m2": 18.5}, "structure": {"cell": {"a": 6.478, "c": 4.226}, "sites": [["Sc", "4g", 0.1681, 0.6681, 0], ["Cu", "2b", 0, 0, 0.5], ["Ga", "4h", 0.3612, 0.8612, 0.5]], "relaxed_in": "r²SCAN", "starting_structure": "a calculated one from the Alexandria database"}, "ground_state": {"method": "r²SCAN", "program": "dft", "energy_above_hull_meV_per_atom": 63, "magnetic_order": "none"}, "notes_on_the_results": {"notes": ["The plasma frequency is 3.37 eV in the ab plane and 3.79 along c, with a root mean square of 3.51. On their own k-mesh, these sums have 0.56 states per eV and atom at the Fermi level.", "The resistivity times λ is 18.5 × 10⁻¹⁶ Ω m² in the ab plane and 13.2 along c, with a harmonic mean of 16.3.", "The remaining notes are on the crystal's structure and ground state.", "Another structure of this formula, one from Alexandria in space group C2/m, lies 50 meV per atom below the crystal."]}, "run_times": {"this_property": ["r²SCAN single point with band energies (10 atoms, 250 k-points, bands at 54 k-points): 17 s on 4 vCPUs (Intel Xeon).", "r²SCAN single point with band energies, 6 runs (10 atoms, 250 k-points): from 5 s (bands at 120 k-points) to 30 s (bands at 320 k-points) on 16 vCPUs, summing to 87 s.", "BoltzTraP2, band interpolation and Boltzmann transport, 4 runs (10 atoms): from 3 s (7 bands, 54 irreducible k-points) to 8 s (8 bands, 740 irreducible k-points) on 4 vCPUs (Intel Xeon), summing to 20 s.", "Together these used 26 vCPU-minutes."]}}